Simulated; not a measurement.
{"material": "HfO2 with La on 3.12% of the cation sites, Gd on 3.12% of the cation sites and compensating vacancies on 1.56% of the O sites, stress-free", "series": ["HfO2 with 1 La on cation sites, 1 X on cation sites and 1 anion vacancy, in a cell of 32 formula units, stress-free: the element X changes", "Fluorite oxides with 1 La on cation sites, 1 Gd on cation sites and 1 anion vacancy, in a cell of 32 formula units, stress-free: the host changes", "HfO2 with 1 X on cation sites, 1 Gd on cation sites and 1 anion vacancy, in a cell of 32 formula units, stress-free: the element X changes", "HfO2 with n La on cation sites, n Gd on cation sites and n anion vacancies, in a cell of 32 formula units, stress-free: the number n changes"], "method": "Plane-wave PAW DFT in our DFT code, with static nuclei, in a neutral periodic cell of 32 formula units, Hf30LaGdO63. Structures were searched with the learned potential PET-MAD, which also proposed the steps, and relaxed on r²SCAN+rVV10's forces at the k-point (¼, ¼, ¼). Values in r²SCAN, PBEsol and LDA are each relaxed again in that functional, on its own lattice, and HSE06's are single points on the r²SCAN+rVV10 structures. Energies, gaps and charges are taken on four k-points that include Γ, after a search for lower electronic states, which also tries spin in the main method, and in the others if the gap is narrow. A gap is between the last filled and the first empty level there, a defect's included. The smooth cutoff is centred at 570 eV, or 510 eV in HSE06. The cell's edges are free and its angles held, but for the monoclinic phase's own. The polar phase's long axis is a, its polar and spacer layers alternate along b, and its polar axis is c. Space groups are those of the pure oxides. Each phase was tested for a plateau by relaxing its atoms further, towards 0.001 eV/Å, and then its cell if they moved, and any fall of over 0.5 meV per formula unit was kept. The cations are in one fixed quasi-random arrangement. The 4f shell of Gd is held in the core. Coordinations are Hoppe's effective ones, with their weighted bond lengths. PET-MAD tried each compensating vacancy or guest anion on each site in turn, separately in each stress-free phase. The search for the tetragonal phase leans against forms in which Hf and Zr lose their eighth bond, and of two searches for a sevenfold phase, one that keeps it whole is preferred to one that half collapses. Two cells' levels are lined up by the mean electrostatic potential at their O atoms. There is no vibrational, surface or interface energy.", "known_errors": ["The checks against measurements give mean differences, for r²SCAN+rVV10 unless another method is named. Our marks were set beforehand. A value's is in brackets, and changes between compositions or stresses have to be within 50% of their size, with 80% going the right way.", "The polar phase's lattice constants, against measured ones of HfO2 with Ce, Y or Zr and of ZrO2: 0.6% off on 16 values (mark 1%). This met our marks.", "The HSE06 gap, against a film of Hf0.5Zr0.5O2: 6% too high on 1 value (mark 10%). This met our marks.", "The tetragonal phase's energy over the monoclinic's at 0 K, against the heats of that change in hot HfO2 and ZrO2: 28% too high on 2 values (mark 30%); the change is 98% off. This missed our marks.", "Whether the dopants with which one lab found a high remanent polarisation (Y, La, Sr, Ba, Nd, Sm and Er) favour polar over monoclinic HfO2, at 6.25%, more than those with a low one (Al, Ga, In, Mg, Co and Ni): 42 of 42 pairs go the right way. This met our marks. The order within either group wasn't tested.", "Which way HfO2's phases move with more Y, Sr, Ba, Mg or Ce, against experiment: 5 of 6 go the right way. This met our marks. The wrong one is Mg's.", "Other dopants weren't checked, nor the effects of vacancies or strain.", "VASP's r²SCAN+rVV10 differs by 6% on 23 energies (of 36 meV per formula unit on average).", "In undoped crystals, on 33 energies (of 47 meV per formula unit on average), the differences from the RPA are 6% for r²SCAN+rVV10, 33% for r²SCAN, 13% for PBEsol, 35% for LDA and 50% for HSE06.", "A doped cell's stress-free phases are searched twice, the second time harder. So a lower form may remain.", "Another quasi-random arrangement of the dopants changed 84 energies between phases by 24% on average, and 28 meV per formula unit at most."], "doubts": ["Some of these results are doubtful; see the notes after them."], "energy_over_the_polar_phase_meV_per_formula_unit": {"monoclinic (P2₁/c)": {"r²SCAN+rVV10": -23.0, "r²SCAN": -40.2, "PBEsol": -39.4, "LDA": -27.1, "HSE06": -49.0, "methods_agree_on_the_sign": "yes"}, "antipolar orthorhombic (Pbca)": {"r²SCAN+rVV10": -17.7, "r²SCAN": -14.4, "PBEsol": -14.7, "LDA": -16.3, "HSE06": -12.4, "methods_agree_on_the_sign": "yes"}, "tetragonal (P4₂/nmc)": {"r²SCAN+rVV10": 21.0, "r²SCAN": 21.5, "PBEsol": 18.1, "LDA": 13.3, "HSE06": 16.5, "methods_agree_on_the_sign": "yes"}, "non-polar orthorhombic (Pbcn)": {"r²SCAN+rVV10": 77.6, "r²SCAN": 36.3, "PBEsol": 73.7, "HSE06": 16.1, "methods_agree_on_the_sign": "yes among these, but there is no value in LDA"}}, "lowest_of_these": {"r²SCAN+rVV10": "monoclinic", "r²SCAN": "monoclinic", "PBEsol": "monoclinic", "LDA": "monoclinic", "HSE06": "monoclinic"}, "r²SCAN+rVV10_over_the_polar_phase_in_two_other_quasi_random_arrangements_searched_once_meV_per_formula_unit": [{"monoclinic": -27.1, "antipolar": -25.3, "tetragonal": 33.2, "Pbcn": 63.5}, {"monoclinic": -24.1, "antipolar": -17.1, "tetragonal": 30.2, "Pbcn": 75.0}], "changes": {"from": "HfO2, stress-free", "the monoclinic (P2₁/c) phase's energy over the polar phase's, in meV per formula unit": {"r²SCAN+rVV10": 21.2, "r²SCAN": 21.5, "PBEsol": 21.4, "LDA": 22.5, "HSE06": 20.3, "methods_agree_on_the_sign": "yes"}, "the antipolar orthorhombic (Pbca) phase's energy over the polar phase's, in meV per formula unit": {"r²SCAN+rVV10": 2.1, "r²SCAN": 1.6, "PBEsol": 2.0, "LDA": 2.3, "HSE06": 1.0, "methods_agree_on_the_sign": "too close to tell"}, "the tetragonal (P4₂/nmc) phase's energy over the polar phase's, in meV per formula unit": {"r²SCAN+rVV10": -60.3, "r²SCAN": -61.2, "PBEsol": -57.2, "LDA": -55.0, "HSE06": -60.7, "methods_agree_on_the_sign": "yes"}, "the non-polar orthorhombic (Pbcn) phase's energy over the polar phase's, in meV per formula unit": {"r²SCAN+rVV10": 11.7, "r²SCAN": 15.9, "PBEsol": 11.1, "HSE06": 20.2, "methods_agree_on_the_sign": "yes among these, but there is no value in LDA"}, "the polar phase's gap, in eV": {"r²SCAN+rVV10": -1.03, "r²SCAN": -0.99, "PBEsol": -0.9, "LDA": -0.92, "HSE06": -1.12, "methods_agree_on_the_sign": "yes"}, "the polar phase's last filled and first empty levels, in eV": {"HSE06": [0.02, -1.11]}}, "phases": {"polar orthorhombic (Pca2₁)": {"search": "PET-MAD relaxed 91 starts, of which 91 kept this phase, and r²SCAN+rVV10 refined 8.", "r²SCAN+rVV10": {"a_b_c_A": [5.254, 5.036, 5.08], "volume_per_cation_site_A3": 33.6, "by_element": {"La": {"coordination": 6.3, "bond_A": 2.399, "bader_charge_e": 2.12}, "Hf": {"coordination": 6.7, "bond_A": 2.129, "bader_charge_e": 2.73}, "Gd": {"coordination": 6.8, "bond_A": 2.291, "bader_charge_e": 2.21}, "O": {"coordination": 3.4, "bond_A": 2.134, "bader_charge_e": -1.37}}, "mean_anion_shifts_from_fluorite_A": {"tetragonal_along_a": 0.345, "polar_along_c": 0.282, "antipolar_along_c": 0.283}, "rms_shift_from_the_pure_phase_A": 0.11}, "r²SCAN": {"a_b_c_A": [5.269, 5.05, 5.096]}, "PBEsol": {"a_b_c_A": [5.249, 5.037, 5.078]}, "LDA": {"a_b_c_A": [5.203, 4.995, 5.033]}, "gap_eV": {"r²SCAN+rVV10": 3.95, "r²SCAN": 3.99, "PBEsol": 3.48, "LDA": 3.45, "HSE06": 5.02}, "lowest_sites_found": [{"what": "anion vacancy", "bonded_sites": ["Hf", "Hf", "La"], "nearest_dopant_A": 2.0}]}, "monoclinic (P2₁/c)": {"search": "PET-MAD relaxed 91 starts, of which 91 kept this phase, and r²SCAN+rVV10 refined 8.", "r²SCAN+rVV10": {"a_b_c_A": [5.278, 5.112, 5.215], "angles_deg": [90.0, 90.0, 98.9], "volume_per_cation_site_A3": 34.74, "by_element": {"La": {"coordination": 5.8, "bond_A": 2.359, "bader_charge_e": 2.13}, "Hf": {"coordination": 6.6, "bond_A": 2.125, "bader_charge_e": 2.72}, "Gd": {"coordination": 6.8, "bond_A": 2.277, "bader_charge_e": 2.2}, "O": {"coordination": 3.4, "bond_A": 2.132, "bader_charge_e": -1.36}}}, "r²SCAN": {"a_b_c_A": [5.316, 5.138, 5.213], "angles_deg": [90.0, 90.0, 99.2]}, "PBEsol": {"a_b_c_A": [5.292, 5.121, 5.205], "angles_deg": [90.0, 90.0, 99.3]}, "LDA": {"a_b_c_A": [5.234, 5.072, 5.169], "angles_deg": [90.0, 90.0, 99.3]}, "gap_eV": {"r²SCAN+rVV10": 4.02, "r²SCAN": 4.07, "PBEsol": 3.53, "LDA": 3.48, "HSE06": 5.07}, "last_filled_and_first_empty_levels'_shifts_from_the_polar_phase_eV": {"HSE06": [0.03, 0.09]}, "lowest_sites_found": [{"what": "anion vacancy", "bonded_sites": ["Hf", "Hf", "La"], "nearest_dopant_A": 2.1}]}, "antipolar orthorhombic (Pbca)": {"search": "PET-MAD relaxed 91 starts, of which 91 kept this phase, and r²SCAN+rVV10 refined 4.", "r²SCAN+rVV10": {"a_b_c_A": [5.244, 5.011, 5.084], "volume_per_cation_site_A3": 33.4, "by_element": {"La": {"coordination": 6.3, "bond_A": 2.399, "bader_charge_e": 2.12}, "Hf": {"coordination": 6.7, "bond_A": 2.132, "bader_charge_e": 2.73}, "Gd": {"coordination": 6.8, "bond_A": 2.29, "bader_charge_e": 2.21}, "O": {"coordination": 3.4, "bond_A": 2.136, "bader_charge_e": -1.37}}}, "r²SCAN": {"a_b_c_A": [5.255, 5.027, 5.1]}, "PBEsol": {"a_b_c_A": [5.241, 5.011, 5.082]}, "LDA": {"a_b_c_A": [5.199, 4.968, 5.036]}, "gap_eV": {"r²SCAN+rVV10": 4.17, "r²SCAN": 4.24, "PBEsol": 3.68, "LDA": 3.63, "HSE06": 5.24}, "last_filled_and_first_empty_levels'_shifts_from_the_polar_phase_eV": {"HSE06": [-0.08, 0.14]}, "lowest_sites_found": [{"what": "anion vacancy", "bonded_sites": ["Hf", "Hf", "La"], "nearest_dopant_A": 2.0}]}, "tetragonal (P4₂/nmc)": {"search": "PET-MAD relaxed 131 starts, of which 111 kept this phase, and r²SCAN+rVV10 refined 18.", "r²SCAN+rVV10": {"a_b_c_A": [5.095, 5.093, 5.172], "volume_per_cation_site_A3": 33.55, "by_element": {"La": {"coordination": 7.9, "bond_A": 2.484, "bader_charge_e": 2.15}, "Hf": {"coordination": 6.6, "bond_A": 2.132, "bader_charge_e": 2.73}, "Gd": {"coordination": 7.9, "bond_A": 2.339, "bader_charge_e": 2.22}, "O": {"coordination": 3.4, "bond_A": 2.141, "bader_charge_e": -1.37}}, "rms_shift_from_the_pure_phase_A": 0.37, "share_of_Hf_and_Zr_with_eight_bonds_of_those_that_vacancies_allow": 0.3}, "r²SCAN": {"a_b_c_A": [5.107, 5.104, 5.195]}, "PBEsol": {"a_b_c_A": [5.092, 5.09, 5.166]}, "LDA": {"a_b_c_A": [5.049, 5.048, 5.111]}, "gap_eV": {"r²SCAN+rVV10": 4.72, "r²SCAN": 4.71, "PBEsol": 4.18, "LDA": 4.17, "HSE06": 5.89}, "last_filled_and_first_empty_levels'_shifts_from_the_polar_phase_eV": {"HSE06": [-0.04, 0.83]}, "lowest_sites_found": [{"what": "anion vacancy", "bonded_sites": ["Hf", "Hf", "Hf", "La"], "nearest_dopant_A": 2.1}]}, "non-polar orthorhombic (Pbcn)": {"search": "PET-MAD relaxed 91 starts, of which 91 kept this phase, and r²SCAN+rVV10 refined 4.", "r²SCAN+rVV10": {"a_b_c_A": [5.661, 4.96, 5.212], "volume_per_cation_site_A3": 36.58, "by_element": {"La": {"coordination": 5.5, "bond_A": 2.378, "bader_charge_e": 2.14}, "Hf": {"coordination": 5.7, "bond_A": 2.078, "bader_charge_e": 2.73}, "Gd": {"coordination": 5.9, "bond_A": 2.273, "bader_charge_e": 2.23}, "O": {"coordination": 2.9, "bond_A": 2.084, "bader_charge_e": -1.37}}}, "r²SCAN": {"a_b_c_A": [5.72, 4.95, 5.24]}, "PBEsol": {"a_b_c_A": [5.67, 4.957, 5.21]}, "gap_eV": {"r²SCAN+rVV10": 4.0, "r²SCAN": 4.0, "PBEsol": 3.59, "HSE06": 5.04}, "last_filled_and_first_empty_levels'_shifts_from_the_polar_phase_eV": {"HSE06": [-0.27, -0.25]}, "lowest_sites_found": [{"what": "anion vacancy", "bonded_sites": ["Hf", "Hf", "La"], "nearest_dopant_A": 2.0}]}}, "r²SCAN+rVV10_structure_of_the_polar_phase": {"cell_A": [[10.507, 0.0, 0.0], [0.0, 10.072, 0.0], [0.0, 0.0, 10.159]], "fractional_positions": {"La": "0.0029 0.9879 0.0009", "Hf": "0.0176 0.0115 0.4985; 0.9850 0.2425 0.2478; 0.9839 0.2445 0.7506; 0.0161 0.5149 0.0011; 0.0179 0.5056 0.4991; 0.9852 0.7377 0.2569; 0.9903 0.7321 0.7305; 0.2354 0.0106 0.2536; 0.2347 0.0116 0.7493; 0.2641 0.2379 0.9975; 0.2673 0.2408 0.5010; 0.2346 0.5078 0.7516; 0.2713 0.7422 0.0016; 0.2709 0.7451 0.5014; 0.5186 0.0104 0.9983; 0.5188 0.0130 0.4993; 0.4825 0.2398 0.2467; 0.4840 0.2421 0.7495; 0.5120 0.5059 0.0005; 0.5162 0.5110 0.5009; 0.4847 0.7445 0.2536; 0.4842 0.7432 0.7502; 0.7355 0.0137 0.2474; 0.7355 0.0122 0.7450; 0.7642 0.2471 0.0000; 0.7684 0.2428 0.4984; 0.7331 0.5060 0.2542; 0.7329 0.5095 0.7515; 0.7479 0.7354 0.0115; 0.7651 0.7440 0.5019", "Gd": "0.2394 0.5068 0.2495", "O": "0.1345 0.1426 0.1265; 0.1189 0.1491 0.3753; 0.1325 0.1454 0.6231; 0.1214 0.1541 0.8693; 0.0568 0.4096 0.1721; 0.1801 0.4080 0.4463; 0.0643 0.4161 0.6857; 0.1854 0.4165 0.9353; 0.1228 0.6616 0.1179; 0.1153 0.6496 0.3813; 0.1356 0.6453 0.6228; 0.1136 0.6508 0.8706; 0.0701 0.9110 0.2140; 0.1894 0.9179 0.4462; 0.0619 0.9139 0.6946; 0.1962 0.9066 0.9261; 0.3861 0.0953 0.1221; 0.3705 0.1078 0.3748; 0.3851 0.1067 0.6242; 0.3690 0.1045 0.8730; 0.3206 0.3241 0.1726; 0.4314 0.3449 0.4265; 0.3169 0.3398 0.6825; 0.4338 0.3393 0.9275; 0.3914 0.6143 0.1215; 0.3764 0.6150 0.3825; 0.3840 0.6058 0.6281; 0.3653 0.6067 0.8752; 0.3187 0.8405 0.1839; 0.4357 0.8477 0.4296; 0.3190 0.8411 0.6818; 0.4440 0.8396 0.9308; 0.6311 0.1458 0.1230; 0.6202 0.1453 0.3725; 0.6339 0.1486 0.6229; 0.6155 0.1442 0.8737; 0.5646 0.4099 0.1797; 0.6819 0.4107 0.4323; 0.5682 0.4134 0.6837; 0.6846 0.4173 0.9313; 0.6303 0.6410 0.1324; 0.6189 0.6476 0.3791; 0.6348 0.6467 0.6292; 0.6126 0.6441 0.8787; 0.5786 0.9039 0.1720; 0.6859 0.9107 0.4256; 0.5696 0.9115 0.6787; 0.7064 0.9121 0.9277; 0.8744 0.1179 0.1285; 0.8699 0.1036 0.3751; 0.8844 0.1080 0.6228; 0.8586 0.1214 0.8674; 0.8127 0.3424 0.1813; 0.9320 0.3416 0.4262; 0.8156 0.3442 0.6756; 0.9271 0.3547 0.9231; 0.8758 0.6053 0.1252; 0.8653 0.6077 0.3760; 0.8817 0.6012 0.6239; 0.8698 0.6455 0.8779; 0.8329 0.8514 0.1609; 0.9345 0.8377 0.4401; 0.8212 0.8422 0.6823"}}, "notes_on_the_results": {"doubts": ["The cell that is listed as tetragonal is so only on average. It has distorted with the cell's own period, and only 30% of the Hf and Zr that could have eight bonds keep them. An undistorted tetragonal phase would lie higher.", "In LDA, the Pbcn phase relaxed to a structure nearer to the polar phase. It ended 0.11 Å rms from the pure polar phase, with 0 atoms over 0.7 Å from its sites, and 6% of the way to the antipolar phase."]}, "run_times": ["one phase's search with PET-MAD, and its r²SCAN+rVV10 relaxations in our DFT code, 20 runs (95 atoms): 308 to 3,769 s each on 8 vCPUs (AMD EPYC, Intel Xeon).", "tighter r²SCAN+rVV10 relaxations of the phases in our DFT code, 15 runs (95 atoms): 60 to 660 s each on 8 vCPUs (AMD EPYC, Intel Xeon).", "r²SCAN+rVV10 single points in our DFT code, with a search for lower electronic states and Bader charges (95 atoms): 3,332 s on 16 vCPUs (Intel Xeon).", "the phases, bands and saddle relaxed again in r²SCAN, in our DFT code, with steps from PET-MAD (95 atoms): 1,805 s on 8 vCPUs (AMD EPYC).", "tighter r²SCAN relaxations of the phases in our DFT code (95 atoms): 1,136 s on 8 vCPUs (Intel Xeon).", "r²SCAN single points in our DFT code, with a search for lower electronic states (95 atoms): 1,782 s on 8 vCPUs (Intel Xeon).", "the phases, bands and saddle relaxed again in PBEsol, in our DFT code, with steps from PET-MAD (95 atoms): 2,630 s on 8 vCPUs (AMD EPYC).", "tighter PBEsol relaxations of the phases in our DFT code (95 atoms): 220 s on 8 vCPUs (AMD EPYC).", "PBEsol single points in our DFT code, with a search for lower electronic states (95 atoms): 1,412 s on 8 vCPUs (Intel Xeon).", "the phases, bands and saddle relaxed again in LDA, in our DFT code, with steps from PET-MAD (95 atoms): 5,409 s on 8 vCPUs (Intel Xeon).", "tighter LDA relaxations of the phases in our DFT code (95 atoms): 278 s on 8 vCPUs (Intel Xeon).", "LDA single points in our DFT code, with a search for lower electronic states (95 atoms): 442 s on 8 vCPUs (AMD EPYC).", "HSE06 single points in our DFT code, with a search for lower electronic states (95 atoms): 6,302 s on 16 vCPUs (Intel Xeon).", "r²SCAN+rVV10 single points in our DFT code, with a search for lower electronic states, 3 runs (95 atoms): 159 to 202 s each on 16 vCPUs (AMD EPYC, Intel Xeon).", "HSE06 single points in our DFT code, with a search for lower electronic states (95 atoms): 87 s on one H100."]}